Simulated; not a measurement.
{"formula": "Ca2Ni3Ge", "space_group": "R-3m", "property": "plasma frequency and Fermi velocity", "method": {"name": "r²SCAN", "program": "The DFT code and BoltzTraP2 26.3.1", "known_error": "In our tests on 28 metals, its plasma frequencies missed the measured ones by 13% in the median and were mostly too high, most of all in the magnets Fe and FeSn, at 1.7 and 2.6 times the measured."}, "notes": ["BoltzTraP2 interpolated the bands from 580 irreducible k-points. The sums over the Fermi surface are at 300 K, without spin–orbit coupling. The plasma frequency is Drude's, unscreened. All electrons are taken to have one mean free path λ, which isn't calculated. Correlations that make electrons heavier are left out."], "values": {"plasma_frequency_eV": 4.29, "rms_fermi_velocity_1e5_m_per_s": 4.5, "resistivity_times_mean_free_path_1e-16_ohm_m2": 12.9, "lowest_plasma_frequency_eV": 3.48, "highest_plasma_frequency_eV": 5.56, "resistivity_times_mean_free_path_along_best_axis_1e-16_ohm_m2": 8.36, "resistivity_times_mean_free_path_along_worst_axis_1e-16_ohm_m2": 17.8}, "structure": {"cell": {"a": 5.253, "c": 11.987}, "sites": [["Ca", "6c", 0, 0, 0.3748], ["Ni", "9d", 0.5, 0, 0.5], ["Ge", "3a", 0, 0, 0]], "relaxed_in": "r²SCAN", "starting_structure": "a calculated one from the Alexandria database"}, "ground_state": {"method": "r²SCAN", "program": "dft", "energy_above_hull_meV_per_atom": 64, "magnetic_order": "none"}, "notes_on_the_results": {"notes": ["The plasma frequency is 3.48 eV in the ab plane and 5.56 along c, with a root mean square of 4.29. On their own k-mesh, these sums have 0.55 states per eV and atom at the Fermi level.", "The resistivity times λ is 17.8 × 10⁻¹⁶ Ω m² in the ab plane and 8.36 along c, with a harmonic mean of 12.9."]}, "run_times": {"this_property": ["r²SCAN single point with band energies, 4 runs (6 atoms, 8×8×8 k-mesh): from 10 s (bands at 85 k-points) to 29 s (bands at 320 k-points) on 4 vCPUs (Intel Xeon), summing to 79 s.", "r²SCAN single point with band energies (6 atoms, 8×8×8 k-mesh, bands at 580 k-points): 9 s on 16 vCPUs (Intel Xeon).", "BoltzTraP2, band interpolation and Boltzmann transport, 3 runs (6 atoms, 6 bands): from 5 s (85 irreducible k-points) to 8 s (580 irreducible k-points) on 4 vCPUs (AMD EPYC), summing to 19 s.", "Together these used 8.9 vCPU-minutes."]}}